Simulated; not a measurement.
{"material": "amorphous Si₅₁Ca₂₂B₁₄Al₁₃ oxide", "nominal_atomic_percent": {"Al": 4.91, "B": 5.29, "Ca": 8.32, "O": 62.19, "Si": 19.28}, "how_its_cells_were_made": "The learned potential PET-MAD-S 1.6 cooled 6 melts of about 98 atoms (starting temperature 4000 to 4500 K) at 110 to 120 K/ps, with its pressure corrected to DFT's, to 45% of their starting temperature, and then to 300 K in a few ps. VASP, in r²SCAN+rVV10 without spin, then relaxed each glass's atoms and volume at 0 K. Springs kept the hot anions from pairing. So fast a quench leaves more disorder than a real glass has, and the composition may really crystallise or unmix.", "cell": "Number 6 of 6. One cell's values scatter about the glass's.", "atoms_in_the_cell": {"Al": 5, "B": 5, "Ca": 8, "O": 61, "Si": 19}, "structure": {"method": "A learned potential's quench, last relaxed in r²SCAN+rVV10 by our DFT code.", "cubic_cell_side_angstrom": 11.148, "positions_angstrom": {"Al": [[6.76, 7.33, 1.37], [9.47, 2.86, 6.2], [2.79, 11.05, 4.06], [6.76, 0.97, 0.32], [5.95, 0.76, 8.41]], "B": [[5.15, 11.07, 2.54], [7.62, 1.23, 6.27], [9.48, 9.72, 10.02], [3.36, 11.13, 8.17], [11.12, 3.95, 2.63]], "Ca": [[10.42, 1.1, 3.93], [5.2, 9.64, 10.49], [5.66, 4.42, 1.54], [2.67, 3.58, 3.55], [10.39, 5.88, 8.25], [5.66, 5.05, 5.25], [9.3, 5.53, 0.26], [3.51, 4.58, 8.17]], "O": [[2.98, 1.5, 4.75], [10.85, 4.64, 10.01], [7.34, 8.15, 2.79], [4.23, 5.33, 3.35], [10.18, 8.79, 10.77], [6.89, 9.39, 5.09], [8.06, 2.23, 6.99], [7.39, 5.77, 1.1], [1.66, 3.22, 11.11], [9.21, 3.05, 4.52], [3.87, 10.76, 2.73], [2.86, 9.78, 5.19], [0.74, 2.48, 8.78], [5.0, 7.12, 1.51], [0.45, 2.81, 3.1], [3.82, 1.79, 10.45], [9.78, 4.25, 2.31], [9.75, 11.04, 10.19], [1.47, 8.38, 7.48], [0.92, 4.98, 2.51], [1.51, 8.21, 10.08], [8.14, 0.65, 5.11], [11.03, 6.88, 6.08], [5.73, 11.06, 1.3], [4.37, 7.96, 3.92], [6.66, 0.19, 9.9], [10.34, 2.3, 10.94], [2.37, 10.38, 8.78], [7.15, 4.27, 3.48], [6.99, 8.26, 11.0], [3.59, 2.82, 1.75], [4.63, 10.77, 8.44], [8.32, 1.08, 1.01], [2.49, 7.06, 2.3], [1.21, 11.07, 3.3], [10.48, 3.96, 7.1], [9.42, 5.59, 4.44], [4.91, 6.05, 7.39], [9.12, 8.19, 4.74], [8.57, 6.62, 9.43], [6.42, 0.52, 6.54], [6.35, 8.07, 8.53], [8.56, 9.27, 9.15], [0.25, 7.0, 0.93], [3.8, 8.07, 8.91], [6.9, 6.78, 5.15], [5.55, 2.42, 8.64], [4.63, 8.49, 6.51], [2.01, 0.78, 0.83], [0.13, 7.29, 3.52], [1.89, 3.15, 6.51], [10.82, 1.68, 6.3], [2.54, 7.11, 5.49], [5.91, 0.32, 3.7], [4.52, 4.35, 10.2], [4.34, 3.29, 6.12], [6.18, 2.61, 0.14], [10.64, 0.33, 1.55], [3.08, 1.05, 7.36], [1.15, 9.48, 1.17], [1.58, 5.78, 7.7]], "Si": [[5.05, 2.87, 10.12], [10.18, 6.99, 4.68], [0.5, 8.42, 0.16], [4.99, 7.57, 7.79], [1.05, 11.0, 1.7], [0.49, 2.77, 7.22], [0.98, 6.6, 2.35], [7.49, 8.01, 4.39], [0.33, 3.19, 10.2], [1.43, 6.97, 6.66], [8.72, 4.33, 3.63], [2.31, 8.76, 8.79], [3.59, 8.37, 5.27], [6.72, 10.92, 4.94], [9.74, 0.91, 0.32], [3.21, 2.18, 6.2], [7.65, 7.92, 9.53], [4.05, 6.84, 2.78], [2.8, 2.18, 0.52]]}}, "density": {"method": "The volume that VASP's r²SCAN+rVV10 gave after the learned potential's quench.", "known_error": "It was 4% from the measured density (root mean square) in 45 oxide glasses and dense films.", "g_per_cm3": 2.42}, "thermal_conductivity": {"method": "Calculated by the harmonic theory of Allen and Feldman, in r²SCAN+rVV10 without spin, by our plane-wave PAW DFT code. That relaxed the cell's atoms again at its volume, to 0.003 eV/Å, and found its force constants by perturbation theory, at 500 eV and Γ. They were interpolated to 4×4×4 wavevectors, with the long-ranged forces of the Born charges. A mode's diffusivity sums its couplings to the others by the heat flux, and we gave that sum's delta function a Gaussian's standard deviation of 1.4 meV, which is four spacings of the lower half of the modes. The modes have Bose–Einstein statistics, and the structure is frozen at every temperature. Anharmonicity, the long free paths of sound waves, any electrons' heat and a film's interfaces are left out.", "known_error": "It usually reads low, and it failed its check on films. For about 55 bulk oxide glasses at room temperature, it gave a median 0.8 of the measured value, and 0.65 to 1.1 for eight in ten. About a quarter of those were measured as diffusivities, which we multiplied by our own heat capacities. For 19 oxide and nitride films the median was 0.8 too, but that range was 0.5 to 1.6, and it predicted the changes between one laboratory's films no better than assuming none. In–Zn and In–Ga–Zn oxides read 0.45 to 0.75, and no oxide of Hf or Zr could be checked. Other temperatures are nearly unchecked, and the cold values can be much lower still, as Si₃N₄'s was at 100 K.", "at_300_k_w_per_m_k": 0.777, "along_x_y_and_z_at_300_k_w_per_m_k": [0.876, 0.636, 0.82], "by_temperature_w_per_m_k": {"100 K": 0.422, "150 K": 0.566, "200 K": 0.662, "250 K": 0.728, "300 K": 0.777, "400 K": 0.843, "500 K": 0.883, "600 K": 0.909}}, "dielectric_response": {"method": "Perturbation theory in r²SCAN+rVV10 by our DFT code, on a shifted 2×2×2 mesh, with the ions' part from the harmonic modes at Γ. One soft mode can dominate that part in a cell.", "known_error": "These weren't themselves checked against measurements. In 356 oxide cells both constants were a median 2% above those of a method in VASP, whose static constant erred by about 25% against measured oxides. That one was 1.6 to 1.8 times too high for five of nine films with much La or Zr, and only 0.4 to 0.6 of the four highest measured constants, those of Nb₂O₅, SrTa₂O₆, LaLuO₃ and a bismuth borate.", "electronic_dielectric_constant": 2.37, "static_dielectric_constant": 5.67, "mean_born_charges_e": {"Al": 2.57, "B": 2.11, "Ca": 2.32, "O": -1.66, "Si": 3.13}}, "run_times": ["r²SCAN+rVV10 relaxation, perturbation theory with a field and Allen–Feldman sums in our DFT code (98 atoms): 410 s on 16 vCPUs (AMD EPYC)."]}